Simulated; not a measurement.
{"material": "Dy on F-terminated diamond(111)", "family": "contacts to diamond", "design": {"semiconductor": "diamond", "face": "(111)", "contact": "Dy", "termination": "F"}, "name": "Dy on F-terminated diamond(111)", "semiconductor": "diamond", "semiconductor_face": "(111)", "contact": "Dy", "contact_structure": "hcp", "contact_space_group": "P6_3/mmc", "spin": "none, so any magnetic order is left out", "terminating_element": "F", "segregated_element": null, "method": "Periodic cells of alternating semiconductor and contact, each with two interfaces and its own orientation of the contact, which takes the strain. The learned potential PET-MAD chose each cell's endings and arrangement. Our DFT code then relaxed all but the semiconductor's middle in r²SCAN (PAW, 480 eV). A barrier joins r²SCAN's Fermi level to the bulk's HSE06 band edges through the electrostatic potential in that middle, with spin–orbit coupling in the valence edge. It and the interface energy are means of the cell's two interfaces. The interface energy is against the bulk semiconductor and the strained contact, whose strain energy is the learned potential's, at the chemical potentials given, which are in the middle of any range that is left free, and against the pure element for any added atoms. That with no reservoir has each cell at the potentials that favour it least, of those that the two crystals allow. A relaxation has settled once its forces are under 0.12 eV/Å and the next step promises under 0.03 eV, or once they are under 0.35 eV/Å and two steps have gained under 0.03 eV.", "check_against_measurements": {"summary": "This method failed its comparison with measurements on such contacts. Against published hole barriers of 38 contacts on bare or terminated diamond, it was 0.62 eV off (root mean square), and 0.31 eV too high on average. The difference between two contacts or terminations was 0.66 eV off, which ties with the 0.67 eV of predicting none. Compounds and interface energies are unchecked. That comparison came before terminated faces were made to keep their order, and a rerun of most of those cases was no better. The calculated gap is 5.30 eV, against a measured 5.47 (as quoted by Baumann and Nemanich, Journal of Applied Physics 83, 2072, 1998). So these values are this method's, and aren't known to be a real contact's.", "properties": {}}, "known_limit": "Where our DFT code holds a lanthanide's 4f shell in the core, it uses pslibrary's PAW files with an added f projector. That projector was set by agreement with VASP, so a repeat in VASP isn't wholly independent.", "notes": ["the interface energy includes the added atoms' binding, against their own gas or crystal, so it can be negative", "the 4f electrons of Dy are held in the core, as for a trivalent atom", "every interface is clean and at 0 K; the search lets the outer 3 to 4 Å of each crystal mix, which for a reactive metal can take up most or all of the contact, as that may be only 11 Å thick", "the search is short and can miss the lowest arrangement, and the barriers have no image lowering or band bending", "the k-mesh is shifted to leave out the zone's centre, so states at a band's very edge aren't sampled; a negative barrier means that the Fermi level lies in the band, and its size is rough", "VASP supplied the band edges' small steps from the k-mesh to the true extrema, and the spin–orbit shift", "the learned potential was given Y in place of Dy", "each face has one terminating atom for each of its outer atoms, and the search favoured arrangements that keep that layer on it under the contact"], "caution": "Some of these results are doubtful; see the notes after them.", "electron_barrier_eV": 1.39, "hole_barrier_eV": 3.91, "hse06_band_gap_eV": 5.3, "interface_energy_J_per_m2": -6.3, "interface_energy_with_no_reservoir_J_per_m2": -6.3, "values_are": "means over the cells", "cells_without_a_result": 0, "barrier_standard_error_eV": 0.16, "barrier_standard_error_is": "from the 0.23 eV by which such a contact's cells usually scatter", "chemical_potentials_against_the_elements_eV": {"C": 0.0, "Dy": 0.0}, "cells": [{"contact_face": "(0001)", "contact_strains_percent": [4.0, 4.0], "area_angstrom2": 49.4, "formula": "C162Dy24F18", "electron_barrier_eV": 1.23, "hole_barrier_eV": 4.07, "interface_energy_J_per_m2": -6.11, "rough_electron_barriers_at_the_semiconductors_upper_and_lower_faces_from_the_field_in_its_middle_eV": [1.17, 1.29], "k_mesh": [4, 4, 1], "largest_force_eV_per_angstrom": 0.338, "relaxation_settled": true, "thickest_mixed_layer_angstrom": 0.0, "contact_atoms": 24, "contact_atoms_over_3.6_angstrom_from_the_semiconductors": 24, "structure_from_the_learned_potential": {"lattice_angstrom": [[7.553, 0.0, 0.0], [-3.777, 6.541, 0.0], [3.126, -3.297, 38.2]], "species": ["Dy", "Dy", "Dy", "Dy", "Dy", "Dy", "Dy", "Dy", "F", "F", "F", "F", "F", "F", "F", "F", "F", "C", "C", "C", "C", "C", "C", "C", "C", "C", "C", "C", "C", "C", "C", "C", "C", "C", "C", "C", "C", "C", "C", "C", "C", "C", "C", "C", "C", "C", "C", "C", "C", "C", "C", "C", "C", "C", "C", "C", "C", "C", "C", "C", "C", "C", "C", "C", "C", "C", "C", "C", "C", "C", "C", "C", "C", "C", "C", "C", "C", "C", "C", "C", "C", "C", "C", "C", "C", "C", "C", "C", "C", "C", "C", "C", "C", "C", "C", "C", "C", "C", "C", "C", "C", "C", "C", "C", "C", "C", "C", "C", "C", "C", "C", "C", "C", "C", "C", "C", "C", "C", "C", "C", "C", "C", "C", "C", "C", "C", "C", "C", "C", "C", "C", "C", "C", "C", "C", "C", "C", "C", "C", "C", "C", "C", "C", "C", "C", "C", "C", "C", "C", "C", "C", "C", "C", "C", "C", "C", "C", "C", "C", "C", "C", "C", "C", "C", "C", "C", "C", "C", "C", "C", "C", "C", "C", "C", "C", "C", "C", "C", "C", "F", "F", "F", "F", "F", "F", "F", "F", "F", "Dy", "Dy", "Dy", "Dy", "Dy", "Dy", "Dy", "Dy", "Dy", "Dy", "Dy", "Dy", "Dy", "Dy", "Dy", "Dy"], "cartesian_positions_angstrom": [[0.01, 0.724, -14.84], [1.914, 4.021, -14.845], [-1.894, 4.021, -14.844], [3.785, 0.74, -14.792], [0.007, 2.927, -12.262], [-1.888, 6.181, -12.083], [1.902, 6.18, -12.082], [3.782, 2.927, -12.086], [3.787, 5.07, -9.873], [6.3, 0.742, -9.873], [-1.248, 5.07, -9.866], [1.263, 0.743, -9.873], [1.244, 5.072, -9.868], [5.041, 2.905, -9.866], [-0.006, 2.905, -9.857], [2.499, 2.921, -9.873], [3.785, 0.736, -9.87], [3.775, 5.084, -8.448], [1.26, 0.728, -8.444], [6.291, 0.727, -8.442], [-0.001, 2.902, -8.437], [-1.26, 5.091, -8.439], [5.033, 2.905, -8.44], [2.517, 2.908, -8.448], [1.256, 5.09, -8.442], [3.775, 0.73, -8.444], [-0.0, 5.818, -7.972], [1.258, 3.634, -7.974], [-2.521, 5.816, -7.974], [5.034, 1.452, -7.97], [3.774, 3.632, -7.979], [2.518, 1.455, -7.972], [-0.001, 1.447, -7.966], [2.519, 5.812, -7.979], [-1.259, 3.632, -7.971], [5.032, 1.454, -6.413], [-0.0, 5.814, -6.416], [2.519, 1.457, -6.413], [1.255, 3.636, -6.414], [2.515, 5.812, -6.419], [-2.517, 5.811, -6.411], [-1.262, 3.634, -6.413], [-0.004, 1.454, -6.411], [3.776, 3.634, -6.418], [1.259, 2.18, -5.905], [1.258, 6.542, -5.904], [3.775, 6.539, -5.903], [-1.256, 6.545, -5.905], [6.292, 2.181, -5.904], [-2.52, 4.359, -5.903], [3.777, 2.182, -5.905], [-0.004, 4.363, -5.905], [2.517, 4.358, -5.905], [1.259, 2.183, -4.362], [-2.523, 4.364, -4.362], [3.772, 6.542, -4.361], [5.034, 0.003, -4.361], [2.514, 0.001, -4.364], [-1.266, 2.18, -4.362], [-0.005, 4.364, -4.363], [3.775, 2.186, -4.365], [2.518, 4.362, -4.362], [5.032, 2.91, -3.849], [3.773, 5.09, -3.849], [6.293, 0.73, -3.848], [-0.004, 2.907, -3.857], [-1.264, 5.091, -3.852], [1.254, 0.729, -3.852], [2.516, 2.909, -3.856], [1.256, 5.087, -3.853], [3.773, 0.732, -3.853], [5.036, 2.907, -2.313], [3.777, 5.088, -2.313], [6.294, 0.727, -2.313], [0.0, 2.907, -2.313], [-1.259, 5.088, -2.313], [1.259, 0.727, -2.313], [2.518, 2.907, -2.313], [1.259, 5.088, -2.313], [3.777, 0.727, -2.313], [-1.259, 3.634, -1.799], [-2.518, 5.814, -1.799], [0.0, 1.454, -1.799], [1.259, 3.634, -1.799], [0.0, 5.814, -1.799], [2.518, 1.454, -1.799], [3.777, 3.634, -1.799], [2.518, 5.814, -1.799], [5.036, 1.454, -1.799], [-1.259, 3.634, -0.257], [-2.518, 5.814, -0.257], [0.0, 1.454, -0.257], [1.259, 3.634, -0.257], [0.0, 5.814, -0.257], [2.518, 1.454, -0.257], [3.777, 3.634, -0.257], [2.518, 5.814, -0.257], [5.036, 1.454, -0.257], [0.0, 4.361, 0.257], [-1.259, 6.541, 0.257], [1.259, 2.18, 0.257], [2.518, 4.361, 0.257], [1.259, 6.541, 0.257], [3.777, 2.18, 0.257], [5.036, 4.361, 0.257], [0.0, 0.0, 0.257], [-1.259, 2.18, 0.257], [0.0, 4.361, 1.799], [-1.259, 6.541, 1.799], [1.259, 2.18, 1.799], [2.518, 4.361, 1.799], [1.259, 6.541, 1.799], [3.777, 2.18, 1.799], [5.036, 4.361, 1.799], [0.0, 0.0, 1.799], [-1.259, 2.18, 1.799], [1.259, 5.088, 2.313], [3.777, 0.727, 2.313], [2.518, 2.907, 2.313], [3.777, 5.088, 2.313], [6.294, 0.727, 2.313], [5.036, 2.907, 2.313], [-1.259, 5.088, 2.313], [1.259, 0.727, 2.313], [0.0, 2.907, 2.313], [1.256, 5.09, 3.855], [3.774, 0.728, 3.854], [2.517, 2.91, 3.852], [3.774, 5.089, 3.852], [6.293, 0.728, 3.854], [5.032, 2.909, 3.855], [-1.26, 5.09, 3.851], [1.257, 0.726, 3.848], [-0.002, 2.91, 3.851], [-0.002, 5.817, 4.367], [5.033, 1.453, 4.363], [3.774, 3.638, 4.365], [2.513, 1.455, 4.363], [1.257, 3.634, 4.363], [2.517, 5.815, 4.363], [-1.261, 3.636, 4.365], [-2.52, 5.814, 4.367], [0.0, 1.455, 4.362], [5.032, 1.455, 5.907], [2.514, 1.456, 5.907], [-0.003, 5.816, 5.911], [3.774, 3.635, 5.907], [-2.52, 5.814, 5.909], [-1.26, 3.637, 5.908], [2.514, 5.814, 5.905], [-0.002, 1.454, 5.904], [1.254, 3.638, 5.906], [6.292, 2.182, 6.415], [-3.78, 6.541, 6.416], [2.515, 4.362, 6.416], [3.774, 2.181, 6.421], [-0.002, 4.363, 6.423], [1.258, 6.543, 6.418], [5.033, 4.36, 6.42], [-1.262, 6.543, 6.422], [1.254, 2.184, 6.415], [-1.262, 2.182, 7.975], [-0.008, 0.004, 7.974], [1.254, 2.186, 7.971], [-0.002, 4.365, 7.983], [-1.26, 6.542, 7.98], [3.775, 2.183, 7.981], [5.033, 4.361, 7.979], [2.51, 4.363, 7.978], [1.256, 6.546, 7.98], [1.255, 0.731, 8.436], [2.514, 2.91, 8.447], [-0.004, 2.911, 8.444], [6.288, 0.732, 8.45], [3.77, 5.088, 8.443], [-1.262, 5.088, 8.451], [5.034, 2.907, 8.45], [3.775, 0.729, 8.448], [1.254, 5.093, 8.455], [1.26, 0.738, 9.858], [6.303, 0.737, 9.875], [2.518, 2.9, 9.871], [0.004, 2.906, 9.871], [3.764, 0.736, 9.872], [3.774, 5.101, 9.867], [-1.27, 5.11, 9.876], [5.035, 2.891, 9.874], [1.252, 5.094, 9.88], [5.019, 0.692, 12.093], [3.123, 3.98, 12.091], [-0.636, 3.98, 12.092], [1.237, 0.694, 12.279], [5.024, 2.896, 14.794], [1.243, 2.91, 14.85], [3.113, 6.153, 14.853], [-0.629, 6.154, 14.854], [-0.642, 3.984, 17.701], [1.247, 0.713, 17.701], [3.136, 3.983, 17.698], [5.023, 0.715, 17.7], [5.021, 2.896, 20.51], [3.134, 6.165, 20.508], [1.247, 2.896, 20.508], [-0.643, 6.166, 20.509]]}, "structure_relaxed_in_r2scan": {"lattice_angstrom": [[7.553, 0.0, 0.0], [-3.777, 6.541, 0.0], [3.576, -3.599, 38.525]], "species": ["Dy", "Dy", "Dy", "Dy", "Dy", "Dy", "Dy", "Dy", "F", "F", "F", "F", "F", "F", "F", "F", "F", "C", "C", "C", "C", "C", "C", "C", "C", "C", "C", "C", "C", "C", "C", "C", "C", "C", "C", "C", "C", "C", "C", "C", "C", "C", "C", "C", "C", "C", "C", "C", "C", "C", "C", "C", "C", "C", "C", "C", "C", "C", "C", "C", "C", "C", "C", "C", "C", "C", "C", "C", "C", "C", "C", "C", "C", "C", "C", "C", "C", "C", "C", "C", "C", "C", "C", "C", "C", "C", "C", "C", "C", "C", "C", "C", "C", "C", "C", "C", "C", "C", "C", "C", "C", "C", "C", "C", "C", "C", "C", "C", "C", "C", "C", "C", "C", "C", "C", "C", "C", "C", "C", "C", "C", "C", "C", "C", "C", "C", "C", "C", "C", "C", "C", "C", "C", "C", "C", "C", "C", "C", "C", "C", "C", "C", "C", "C", "C", "C", "C", "C", "C", "C", "C", "C", "C", "C", "C", "C", "C", "C", "C", "C", "C", "C", "C", "C", "C", "C", "C", "C", "C", "C", "C", "C", "C", "C", "C", "C", "C", "C", "C", "F", "F", "F", "F", "F", "F", "F", "F", "F", "Dy", "Dy", "Dy", "Dy", "Dy", "Dy", "Dy", "Dy", "Dy", "Dy", "Dy", "Dy", "Dy", "Dy", "Dy", "Dy"], "cartesian_positions_angstrom": [[-0.388, 0.96, -15.204], [1.531, 4.278, -15.196], [-2.242, 4.242, -15.199], [3.452, 0.958, -15.201], [-0.355, 3.156, -12.422], [-2.278, 6.512, -12.533], [1.506, 6.431, -12.48], [3.326, 3.134, -12.507], [3.783, 5.083, -9.858], [6.306, 0.73, -9.867], [-1.258, 5.067, -9.868], [1.255, 0.707, -9.832], [1.264, 5.067, -9.869], [5.052, 2.917, -9.861], [1.476, 2.069, -11.772], [2.535, 2.925, -9.838], [3.772, 0.734, -9.862], [3.782, 5.085, -8.465], [1.252, 0.728, -8.451], [6.307, 0.733, -8.466], [0.005, 2.906, -8.518], [-1.253, 5.074, -8.47], [5.052, 2.911, -8.465], [2.514, 2.912, -8.456], [1.258, 5.074, -8.469], [3.779, 0.722, -8.464], [0.003, 5.807, -7.978], [1.232, 3.616, -7.992], [-2.512, 5.811, -7.975], [5.039, 1.454, -7.983], [3.782, 3.631, -7.975], [2.519, 1.454, -7.976], [0.004, 1.49, -7.99], [2.52, 5.811, -7.989], [-1.223, 3.616, -7.995], [5.04, 1.452, -6.424], [0.003, 5.814, -6.42], [2.52, 1.453, -6.424], [1.264, 3.639, -6.431], [2.519, 5.817, -6.427], [-2.516, 5.81, -6.421], [-1.259, 3.634, -6.431], [0.001, 1.448, -6.428], [3.781, 3.634, -6.421], [1.259, 2.183, -5.917], [1.262, 6.541, -5.913], [3.779, 6.542, -5.908], [-1.258, 6.541, -5.912], [6.298, 2.18, -5.915], [-2.512, 4.357, -5.904], [3.78, 2.179, -5.914], [0.002, 4.358, -5.917], [2.518, 4.363, -5.91], [1.261, 2.181, -4.372], [-2.518, 4.359, -4.366], [3.779, 6.537, -4.367], [5.036, 0.001, -4.368], [2.519, -0.001, -4.367], [-1.259, 2.18, -4.371], [0.002, 4.362, -4.373], [3.779, 2.18, -4.37], [2.523, 4.362, -4.369], [5.037, 2.906, -3.855], [3.779, 5.086, -3.851], [6.297, 0.727, -3.857], [0.001, 2.907, -3.857], [-1.258, 5.086, -3.855], [1.259, 0.728, -3.855], [2.52, 2.907, -3.857], [1.262, 5.087, -3.857], [3.777, 0.728, -3.856], [5.036, 2.907, -2.313], [3.777, 5.088, -2.313], [6.294, 0.727, -2.313], [0.0, 2.907, -2.313], [-1.259, 5.088, -2.313], [1.259, 0.727, -2.313], [2.518, 2.907, -2.313], [1.259, 5.088, -2.313], [3.777, 0.727, -2.313], [-1.259, 3.634, -1.799], [-2.518, 5.814, -1.799], [0.0, 1.454, -1.799], [1.259, 3.634, -1.799], [0.0, 5.814, -1.799], [2.518, 1.454, -1.799], [3.777, 3.634, -1.799], [2.518, 5.814, -1.799], [5.036, 1.454, -1.799], [-1.259, 3.634, -0.257], [-2.518, 5.814, -0.257], [0.0, 1.454, -0.257], [1.259, 3.634, -0.257], [0.0, 5.814, -0.257], [2.518, 1.454, -0.257], [3.777, 3.634, -0.257], [2.518, 5.814, -0.257], [5.036, 1.454, -0.257], [0.0, 4.361, 0.257], [-1.259, 6.541, 0.257], [1.259, 2.18, 0.257], [2.518, 4.361, 0.257], [1.259, 6.541, 0.257], [3.777, 2.18, 0.257], [5.036, 4.361, 0.257], [0.0, 0.0, 0.257], [-1.259, 2.18, 0.257], [0.0, 4.361, 1.799], [-1.259, 6.541, 1.799], [1.259, 2.18, 1.799], [2.518, 4.361, 1.799], [1.259, 6.541, 1.799], [3.777, 2.18, 1.799], [5.036, 4.361, 1.799], [0.0, 0.0, 1.799], [-1.259, 2.18, 1.799], [1.259, 5.088, 2.313], [3.777, 0.727, 2.313], [2.518, 2.907, 2.313], [3.777, 5.088, 2.313], [6.294, 0.727, 2.313], [5.036, 2.907, 2.313], [-1.259, 5.088, 2.313], [1.259, 0.727, 2.313], [0.0, 2.907, 2.313], [1.258, 5.089, 3.848], [3.778, 0.725, 3.855], [2.515, 2.907, 3.857], [3.777, 5.086, 3.855], [6.292, 0.724, 3.856], [5.036, 2.909, 3.856], [-1.26, 5.087, 3.855], [1.257, 0.728, 3.858], [0.001, 2.907, 3.856], [0.001, 5.812, 4.363], [5.034, 1.456, 4.369], [3.776, 3.633, 4.369], [2.52, 1.452, 4.368], [1.258, 3.64, 4.368], [2.516, 5.811, 4.365], [-1.258, 3.634, 4.372], [-2.518, 5.814, 4.37], [-0.004, 1.453, 4.371], [5.033, 1.454, 5.914], [2.516, 1.454, 5.912], [-0.004, 5.818, 5.901], [3.778, 3.632, 5.914], [-2.518, 5.815, 5.913], [-1.261, 3.633, 5.915], [2.518, 5.814, 5.905], [0.002, 1.454, 5.915], [1.256, 3.632, 5.907], [6.294, 2.179, 6.426], [-3.781, 6.537, 6.424], [2.517, 4.359, 6.419], [3.772, 2.18, 6.428], [-0.001, 4.366, 6.415], [1.256, 6.539, 6.422], [5.034, 4.363, 6.426], [-1.256, 6.54, 6.425], [1.261, 2.186, 6.427], [-1.259, 2.18, 7.978], [0.034, 0.021, 7.986], [1.254, 2.144, 7.99], [-0.005, 4.366, 7.966], [-1.299, 6.562, 7.989], [3.773, 2.182, 7.985], [5.034, 4.367, 7.985], [2.515, 4.361, 7.981], [1.251, 6.543, 7.974], [1.257, 0.73, 8.523], [2.502, 2.901, 8.467], [0.008, 2.91, 8.45], [6.3, 0.717, 8.451], [3.774, 5.102, 8.466], [-1.262, 5.103, 8.465], [5.035, 2.91, 8.468], [3.756, 0.724, 8.462], [1.254, 5.088, 8.462], [-0.349, 1.634, 11.757], [6.276, 0.717, 9.834], [2.524, 2.89, 9.874], [0.001, 2.928, 9.832], [3.758, 0.727, 9.862], [3.788, 5.094, 9.871], [-1.283, 5.096, 9.865], [5.039, 2.917, 9.867], [1.25, 5.096, 9.857], [5.305, 0.6, 12.446], [3.353, 3.847, 12.41], [-0.409, 3.78, 12.461], [1.445, 0.581, 12.427], [5.174, 2.796, 15.14], [1.466, 2.805, 15.157], [3.308, 6.002, 15.152], [-0.444, 6.04, 15.153], [-0.505, 3.892, 17.882], [1.379, 0.62, 17.866], [3.26, 3.898, 17.894], [5.157, 0.617, 17.883], [5.141, 2.804, 20.578], [3.252, 6.087, 20.579], [1.356, 2.801, 20.582], [-0.53, 6.08, 20.573]]}}, {"contact_face": "(0001)", "contact_strains_percent": [5.9, 5.9], "area_angstrom2": 38.4, "formula": "C126Dy18F14", "electron_barrier_eV": 1.55, "hole_barrier_eV": 3.75, "interface_energy_J_per_m2": -6.48, "rough_electron_barriers_at_the_semiconductors_upper_and_lower_faces_from_the_field_in_its_middle_eV": [1.62, 1.47], "k_mesh": [6, 6, 1], "largest_force_eV_per_angstrom": 0.235, "relaxation_settled": false, "thickest_mixed_layer_angstrom": 0.0, "contact_atoms": 18, "contact_atoms_over_3.6_angstrom_from_the_semiconductors": 18, "structure_from_the_learned_potential": {"lattice_angstrom": [[-1.259, 6.541, 0.0], [-5.035, -4.361, 0.0], [-1.965, -2.969, 38.053]], "species": ["Dy", "Dy", "Dy", "Dy", "Dy", "Dy", "F", "F", "F", "F", "F", "F", "F", "C", "C", "C", "C", "C", "C", "C", "C", "C", "C", "C", "C", "C", "C", "C", "C", "C", "C", "C", "C", "C", "C", "C", "C", "C", "C", "C", "C", "C", "C", "C", "C", "C", "C", "C", "C", "C", "C", "C", "C", "C", "C", "C", "C", "C", "C", "C", "C", "C", "C", "C", "C", "C", "C", "C", "C", "C", "C", "C", "C", "C", "C", "C", "C", "C", "C", "C", "C", "C", "C", "C", "C", "C", "C", "C", "C", "C", "C", "C", "C", "C", "C", "C", "C", "C", "C", "C", "C", "C", "C", "C", "C", "C", "C", "C", "C", "C", "C", "C", "C", "C", "C", "C", "C", "C", "C", "C", "C", "C", "C", "C", "C", "C", "C", "C", "C", "C", "C", "C", "C", "C", "C", "C", "C", "C", "C", "F", "F", "F", "F", "F", "F", "F", "Dy", "Dy", "Dy", "Dy", "Dy", "Dy", "Dy", "Dy", "Dy", "Dy", "Dy", "Dy"], "cartesian_positions_angstrom": [[-3.333, 2.911, -14.805], [-0.781, 0.088, -14.805], [-4.65, -0.651, -14.803], [-2.505, -1.398, -12.259], [-1.246, 2.229, -12.048], [-5.025, 1.506, -12.043], [-5.049, 2.925, -9.862], [-2.529, 2.917, -9.853], [-5.024, -1.442, -9.863], [-1.259, 5.084, -9.86], [-3.769, 0.727, -9.866], [-1.254, 0.73, -9.864], [-2.52, -1.463, -9.85], [-5.038, 2.91, -8.433], [-2.517, 2.914, -8.429], [-5.039, -1.451, -8.436], [-1.259, 5.089, -8.435], [-3.778, 0.732, -8.44], [-1.259, 0.735, -8.436], [-2.519, -1.448, -8.428], [-3.777, 3.638, -7.961], [-2.518, 1.457, -7.968], [-1.257, -0.721, -7.964], [-3.78, -0.722, -7.962], [-5.038, -2.902, -7.964], [-5.038, 1.455, -7.967], [-1.258, 3.639, -7.965], [-3.779, 3.635, -6.407], [-2.516, 1.455, -6.414], [-3.779, -0.726, -6.407], [-1.258, -0.723, -6.412], [-5.037, -2.901, -6.413], [-1.259, 3.636, -6.41], [-5.036, 1.455, -6.411], [-2.518, 4.362, -5.904], [-2.517, 0.001, -5.901], [-3.773, 2.18, -5.903], [-5.037, 0.003, -5.901], [-1.258, 6.548, -5.904], [-3.779, -2.179, -5.9], [-1.262, 2.184, -5.905], [-2.517, 4.364, -4.36], [-2.517, 0.002, -4.358], [-3.777, 2.182, -4.36], [-1.259, 6.544, -4.361], [-3.776, -2.18, -4.359], [-5.035, 0.003, -4.356], [-1.261, 2.183, -4.362], [-5.036, -1.452, -3.851], [-1.259, 5.091, -3.847], [-3.775, 0.73, -3.848], [-5.035, 2.908, -3.849], [-1.259, 0.73, -3.848], [-2.52, 2.911, -3.849], [-2.518, -1.452, -3.848], [-5.036, -1.454, -2.313], [-1.259, 5.088, -2.313], [-3.777, 0.727, -2.313], [-5.036, 2.907, -2.313], [-1.259, 0.727, -2.313], [-2.518, 2.907, -2.313], [-2.518, -1.454, -2.313], [-3.777, -0.727, -1.799], [-5.036, 1.454, -1.799], [-2.518, 1.454, -1.799], [-3.777, 3.634, -1.799], [-5.036, -2.907, -1.799], [-1.259, 3.634, -1.799], [-1.259, -0.727, -1.799], [-3.777, -0.727, -0.257], [-5.036, 1.454, -0.257], [-2.518, 1.454, -0.257], [-3.777, 3.634, -0.257], [-5.036, -2.907, -0.257], [-1.259, 3.634, -0.257], [-1.259, -0.727, -0.257], [-2.518, 0.0, 0.257], [-3.777, 2.18, 0.257], [-1.259, 2.18, 0.257], [-2.518, 4.361, 0.257], [-3.777, -2.18, 0.257], [-5.036, 0.0, 0.257], [-1.259, 6.541, 0.257], [-2.518, 0.0, 1.799], [-3.777, 2.18, 1.799], [-1.259, 2.18, 1.799], [-2.518, 4.361, 1.799], [-3.777, -2.18, 1.799], [-5.036, 0.0, 1.799], [-1.259, 6.541, 1.799], [-1.259, 0.727, 2.313], [-2.518, 2.907, 2.313], [-5.036, -1.454, 2.313], [-1.259, 5.088, 2.313], [-2.518, -1.454, 2.313], [-3.777, 0.727, 2.313], [-5.036, 2.907, 2.313], [-1.258, 0.731, 3.849], [-2.521, 2.908, 3.848], [-5.033, -1.451, 3.852], [-1.261, 5.09, 3.846], [-2.518, -1.453, 3.851], [-3.778, 0.727, 3.846], [-5.035, 2.908, 3.85], [-1.259, -0.725, 4.362], [-5.033, -2.904, 4.361], [-5.036, 1.454, 4.36], [-3.779, 3.637, 4.36], [-2.522, 1.454, 4.36], [-1.259, 3.635, 4.356], [-3.776, -0.724, 4.356], [-1.261, -0.724, 5.904], [-5.035, -2.905, 5.905], [-5.041, 1.454, 5.904], [-3.782, 3.636, 5.905], [-1.266, 3.633, 5.9], [-2.52, 1.45, 5.902], [-3.778, -0.728, 5.904], [-2.522, 4.362, 6.408], [-3.781, -2.18, 6.416], [-5.041, -0.002, 6.409], [-3.778, 2.18, 6.415], [-6.298, 2.183, 6.413], [-2.519, -0.001, 6.418], [-1.263, 2.178, 6.406], [-3.777, 2.175, 7.972], [-2.519, 4.36, 7.961], [-5.035, 0.0, 7.966], [-3.778, -2.176, 7.969], [-6.298, 2.184, 7.962], [-2.522, 0.003, 7.973], [-1.261, 2.185, 7.96], [-1.261, 0.733, 8.431], [-2.518, 2.906, 8.435], [-3.782, 0.723, 8.445], [-5.037, 2.91, 8.427], [-5.039, -1.451, 8.44], [-1.258, 5.09, 8.432], [-2.516, -1.454, 8.442], [-1.25, 0.737, 9.855], [-3.788, 0.73, 9.867], [-1.267, 5.106, 9.861], [-5.049, 2.909, 9.851], [-5.032, -1.456, 9.864], [-2.515, 2.91, 9.861], [-2.5, -1.454, 9.868], [-5.295, -0.019, 12.062], [-4.047, 3.612, 12.072], [-1.554, 0.699, 12.263], [-5.675, 2.145, 14.808], [-1.958, 2.945, 14.814], [-3.251, -0.773, 14.819], [-5.307, -0.007, 17.652], [-1.523, 0.714, 17.623], [-4.049, 3.618, 17.651], [-1.95, 2.895, 20.412], [-3.205, -0.732, 20.413], [-5.732, 2.175, 20.444]]}, "structure_relaxed_in_r2scan": {"lattice_angstrom": [[-1.259, 6.541, 0.0], [-5.035, -4.361, 0.0], [-2.019, -3.038, 38.185]], "species": ["Dy", "Dy", "Dy", "Dy", "Dy", "Dy", "F", "F", "F", "F", "F", "F", "F", "C", "C", "C", "C", "C", "C", "C", "C", "C", "C", "C", "C", "C", "C", "C", "C", "C", "C", "C", "C", "C", "C", "C", "C", "C", "C", "C", "C", "C", "C", "C", "C", "C", "C", "C", "C", "C", "C", "C", "C", "C", "C", "C", "C", "C", "C", "C", "C", "C", "C", "C", "C", "C", "C", "C", "C", "C", "C", "C", "C", "C", "C", "C", "C", "C", "C", "C", "C", "C", "C", "C", "C", "C", "C", "C", "C", "C", "C", "C", "C", "C", "C", "C", "C", "C", "C", "C", "C", "C", "C", "C", "C", "C", "C", "C", "C", "C", "C", "C", "C", "C", "C", "C", "C", "C", "C", "C", "C", "C", "C", "C", "C", "C", "C", "C", "C", "C", "C", "C", "C", "C", "C", "C", "C", "C", "C", "F", "F", "F", "F", "F", "F", "F", "Dy", "Dy", "Dy", "Dy", "Dy", "Dy", "Dy", "Dy", "Dy", "Dy", "Dy", "Dy"], "cartesian_positions_angstrom": [[-3.537, 2.659, -15.031], [-0.997, -0.204, -15.036], [-4.697, -0.97, -15.06], [-2.643, -1.696, -12.215], [-1.438, 2.008, -12.252], [-5.248, 1.192, -12.256], [-5.034, 2.926, -9.867], [-2.532, 2.895, -9.84], [-5.035, -1.462, -9.878], [-1.248, 5.134, -9.819], [-3.776, 0.714, -9.872], [-1.267, 0.701, -9.872], [-0.601, -2.417, -11.733], [-5.026, 2.916, -8.456], [-2.53, 2.908, -8.45], [-5.029, -1.452, -8.463], [-1.269, 5.102, -8.438], [-3.779, 0.712, -8.459], [-1.267, 0.714, -8.455], [-2.519, -1.459, -8.533], [-3.775, 3.669, -7.986], [-2.523, 1.45, -7.972], [-1.297, -0.746, -7.983], [-3.745, -0.749, -7.996], [-5.037, -2.909, -7.987], [-5.034, 1.455, -7.971], [-1.261, 3.638, -7.978], [-3.778, 3.629, -6.424], [-2.521, 1.449, -6.418], [-3.783, -0.727, -6.429], [-1.259, -0.726, -6.422], [-5.037, -2.91, -6.426], [-1.259, 3.635, -6.421], [-5.035, 1.454, -6.417], [-2.52, 4.36, -5.911], [-2.52, -0.004, -5.91], [-3.778, 2.18, -5.908], [-5.034, -0.002, -5.908], [-1.261, 6.54, -5.909], [-3.777, -2.182, -5.913], [-1.259, 2.179, -5.913], [-2.519, 4.36, -4.369], [-2.52, 0.0, -4.367], [-3.777, 2.178, -4.368], [-1.259, 6.543, -4.368], [-3.778, -2.181, -4.369], [-5.037, -0.001, -4.367], [-1.26, 2.18, -4.367], [-5.034, -1.456, -3.855], [-1.259, 5.088, -3.854], [-3.777, 0.726, -3.852], [-5.037, 2.908, -3.854], [-1.259, 0.726, -3.854], [-2.519, 2.907, -3.854], [-2.519, -1.454, -3.857], [-5.036, -1.454, -2.313], [-1.259, 5.088, -2.313], [-3.777, 0.727, -2.313], [-5.036, 2.907, -2.313], [-1.259, 0.727, -2.313], [-2.518, 2.907, -2.313], [-2.518, -1.454, -2.313], [-3.777, -0.727, -1.799], [-5.036, 1.454, -1.799], [-2.518, 1.454, -1.799], [-3.777, 3.634, -1.799], [-5.036, -2.907, -1.799], [-1.259, 3.634, -1.799], [-1.259, -0.727, -1.799], [-3.777, -0.727, -0.257], [-5.036, 1.454, -0.257], [-2.518, 1.454, -0.257], [-3.777, 3.634, -0.257], [-5.036, -2.907, -0.257], [-1.259, 3.634, -0.257], [-1.259, -0.727, -0.257], [-2.518, 0.0, 0.257], [-3.777, 2.18, 0.257], [-1.259, 2.18, 0.257], [-2.518, 4.361, 0.257], [-3.777, -2.18, 0.257], [-5.036, 0.0, 0.257], [-1.259, 6.541, 0.257], [-2.518, 0.0, 1.799], [-3.777, 2.18, 1.799], [-1.259, 2.18, 1.799], [-2.518, 4.361, 1.799], [-3.777, -2.18, 1.799], [-5.036, 0.0, 1.799], [-1.259, 6.541, 1.799], [-1.259, 0.727, 2.313], [-2.518, 2.907, 2.313], [-5.036, -1.454, 2.313], [-1.259, 5.088, 2.313], [-2.518, -1.454, 2.313], [-3.777, 0.727, 2.313], [-5.036, 2.907, 2.313], [-1.26, 0.73, 3.856], [-2.518, 2.909, 3.854], [-5.036, -1.452, 3.854], [-1.258, 5.09, 3.854], [-2.518, -1.453, 3.855], [-3.774, 0.73, 3.854], [-5.036, 2.909, 3.854], [-1.259, -0.725, 4.369], [-5.034, -2.906, 4.37], [-5.031, 1.455, 4.366], [-3.776, 3.634, 4.369], [-2.517, 1.456, 4.369], [-1.26, 3.637, 4.368], [-3.778, -0.726, 4.366], [-1.26, -0.725, 5.914], [-5.039, -2.909, 5.913], [-5.036, 1.455, 5.906], [-3.778, 3.634, 5.913], [-1.26, 3.634, 5.908], [-2.516, 1.454, 5.911], [-3.777, -0.727, 5.907], [-2.517, 4.361, 6.426], [-3.777, -2.182, 6.418], [-5.037, 0.003, 6.416], [-3.775, 2.178, 6.42], [-6.291, 2.175, 6.424], [-2.523, -0.004, 6.425], [-1.261, 2.184, 6.424], [-3.775, 2.178, 7.979], [-2.516, 4.361, 7.99], [-5.035, 0.005, 7.969], [-3.778, -2.177, 7.973], [-6.33, 2.199, 7.992], [-2.486, 0.015, 7.992], [-1.26, 2.142, 7.984], [-1.262, 0.725, 8.518], [-2.508, 2.897, 8.462], [-3.764, 0.719, 8.456], [-5.047, 2.903, 8.447], [-5.046, -1.453, 8.434], [-1.26, 5.097, 8.46], [-2.515, -1.446, 8.464], [-0.125, 1.685, 11.676], [-3.766, 0.722, 9.864], [-1.26, 5.094, 9.877], [-5.044, 2.899, 9.848], [-5.027, -1.423, 9.813], [-2.507, 2.888, 9.87], [-2.518, -1.458, 9.878], [-5.456, -0.479, 12.23], [-4.346, 3.265, 12.286], [-1.687, 0.287, 12.328], [-5.908, 1.715, 15.025], [-2.162, 2.515, 15.016], [-3.448, -1.127, 15.031], [-5.482, -0.37, 17.752], [-1.716, 0.35, 17.763], [-4.217, 3.238, 17.72], [-2.166, 2.561, 20.415], [-3.421, -1.091, 20.421], [-5.912, 1.824, 20.395]]}}], "notes_on_the_results": {"notes": ["in cells 1 and 2 some or most of the terminating atoms have left the carbon, so the face is no longer as it's named", "the relaxation of cell 2 stopped before it had settled, so those values aren't a fully relaxed interface's"]}, "run_times": ["structure search with the learned potential PET-MAD, 2 runs (158 to 204 atoms): 2,093 to 2,533 s each on 16 vCPUs (AMD EPYC).", "r²SCAN relaxation in our DFT code, 2 runs (158 to 204 atoms): 257 to 623 s each on 16 vCPUs (AMD EPYC).", "r²SCAN single point in our DFT code, 2 runs (158 to 204 atoms): 723 to 942 s each on 16 vCPUs (AMD EPYC)."]}